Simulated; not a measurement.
{"formula": "CaMg7Cu5", "space_group": "Imm2", "property": "electric field gradients and quadrupole couplings", "method": {"name": "r²SCAN", "program": "dft", "known_error": "In our tests on 74 crystals, 83 quadrupole couplings of various elements lay typically 10% from the measured ones, and within 25% four times in five, though small ones can be far off."}, "notes": ["The gradients are for atoms at rest. Vzz is the tensor's principal value of largest size. A coupling is the size of eQVzz/h, for the isotope's tabulated quadrupole moment Q (Stone, IAEA, INDC(NDS)-0833, 2021). A site's number counts its element's sites in the structure's order."], "caution": "Some of these results are doubtful; see the notes after them.", "structure": {"cell": {"a": 5.286, "b": 9.313, "c": 9.364}, "sites": [["Ca", "2a", 0, 0, 0], ["Mg", "2a", 0, 0, 0.3271], ["Mg", "2a", 0, 0, 0.6455], ["Mg", "2b", 0, 0.5, 0.2569], ["Mg", "4d", 0, 0.2951, 0.491], ["Mg", "4d", 0, 0.3449, 0.9701], ["Cu", "2b", 0, 0.5, 0.7093], ["Cu", "8e", 0.2478, 0.2441, 0.2322]], "relaxed_in": "r²SCAN", "starting_structure": "a calculated one from the Alexandria database"}, "values": {"sites": {"Ca": {"Vzz_1e21_V_per_m2": 0.21, "asymmetry": 0.31, "isotope": "43Ca", "quadrupole_coupling_size_MHz": 0.205, "highest_NQR_line_MHz": 0.044}, "Mg1": {"Vzz_1e21_V_per_m2": 1.42, "asymmetry": 0.4, "isotope": "25Mg", "quadrupole_coupling_size_MHz": 6.85, "highest_NQR_line_MHz": 1.99}, "Mg2": {"Vzz_1e21_V_per_m2": 1.09, "asymmetry": 0.7, "isotope": "25Mg", "quadrupole_coupling_size_MHz": 5.26, "highest_NQR_line_MHz": 1.46}, "Mg3": {"Vzz_1e21_V_per_m2": -1.3, "asymmetry": 0.71, "isotope": "25Mg", "quadrupole_coupling_size_MHz": 6.25, "highest_NQR_line_MHz": 1.74}, "Mg4": {"Vzz_1e21_V_per_m2": -1.54, "asymmetry": 0.3, "isotope": "25Mg", "quadrupole_coupling_size_MHz": 7.39, "highest_NQR_line_MHz": 2.18}, "Mg5": {"Vzz_1e21_V_per_m2": -1.02, "asymmetry": 0.61, "isotope": "25Mg", "quadrupole_coupling_size_MHz": 4.89, "highest_NQR_line_MHz": 1.38}, "Cu1": {"Vzz_1e21_V_per_m2": -3.39, "asymmetry": 0.54, "Vzz_axis": "along b", "isotope": "63Cu", "quadrupole_coupling_size_MHz": 18.0, "highest_NQR_line_MHz": 9.45}, "Cu2": {"Vzz_1e21_V_per_m2": -2.5, "asymmetry": 0.91, "Vzz_axis": "towards a neighbouring Cu", "isotope": "63Cu", "quadrupole_coupling_size_MHz": 13.3, "highest_NQR_line_MHz": 7.51}}}, "ground_state": {"method": "r²SCAN", "program": "dft", "energy_above_hull_meV_per_atom": 50, "magnetic_order": "none"}, "notes_on_the_results": {"notes": ["At Cu1, a coarser mesh of k-points changes the gradient by 6%.", "At Cu2, a coarser mesh of k-points changes the gradient by 6%.", "By Löwdin's projections, Cu1's d orbitals hold 9.83 electrons, and dxy + dx²−y² − (dxz + dyz)/2 − dz² is +0.01, with z along the axis of Vzz; Cu2's d orbitals hold 9.83 electrons, and dxy + dx²−y² − (dxz + dyz)/2 − dz² is +0.01, with z along the axis of Vzz. These counts move charge from anions to cations, so they compare only between sites with like neighbours, and to about 0.03 electron. A positive imbalance makes Vzz more positive, but uneven p orbitals, which aren't counted, often outweigh it.", "At Ca, Mg1, Mg2, Mg3, Mg4 and Mg5, a coarser mesh of k-points may change the gradient by up to a quarter, or by 0.04 × 10²¹ V/m² where it is small.", "Where the asymmetry is near 1, Vzz's sign and axis say little."]}, "run_times": {"this_property": ["r²SCAN single point with electric field gradients, 2 runs (13 atoms): 18 s (384 k-points) and 31 s (864 k-points) on 16 vCPUs (AMD EPYC).", "r²SCAN single point (13 atoms, 384 k-points): 38 s on 16 vCPUs (AMD EPYC).", "Together these used 23 vCPU-minutes."]}}